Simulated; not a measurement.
{"formula": "ZrFe4Si2", "space_group": "Pnnm", "property": "surface energy and work function", "of": {"face": "(1 0 0)", "termination": "half a plane of Zr, with Fe at 0.44 Å beneath it as cut"}, "method": {"name": "r²SCAN on a slab", "program": "dft", "known_error": "In our r²SCAN tests on four faces of Fe and Ni, work functions were 0.25 to 1.0 eV too low, and Fe's mean surface energy matched measurement; other magnets' are untested."}, "notes": ["The slab was started in the crystal's magnetic order, and no other was tried at the face.", "The surface stress is rough: in our test on one face of a metal, it went from 0.8 to 1.9 N/m with the mesh and the thickness.", "The moments are sizes, for each element's outermost atoms, however deep those lie. Each is within a sphere whose radius is about 0.4 of its atom's shortest bond, so a change in that bond at the face changes the value by that alone.", "The cut leaves half of one plane on each side, and a face that ends in a whole plane can have very different values.", "The cut breaks 20.5 Fe–Fe (2.40 to 2.60 Å), 20.5 Zr–Fe (2.94 to 3.28 Å), 13.7 Fe–Si (2.34 to 2.62 Å) and 10.3 Zr–Si (2.84 to 2.88 Å) bonds per nm², for the two new faces together.", "The slab is bare and stoichiometric. A learned potential (PET-OMat) chose its cut and starting positions, from which r²SCAN relaxed it. A reconstruction may have been missed, and no other thickness was tried.", "The remaining notes are on the crystal's structure and ground state.", "r²SCAN puts the magnetic metals Cr, Fe and Co too low in energy beside many of their compounds, so one that has been made can seem unstable, most of all where that element is among its competing phases.", "r²SCAN can give a metal moments that are too large, or that the real one lacks, and can choose the wrong order."], "structure": {"cell": {"a": 6.433, "b": 7.384, "c": 3.958}, "sites": [["Zr", "2a", 0, 0, 0], ["Fe", "4g", 0.1445, 0.3772, 0], ["Fe", "4g", 0.431, 0.1512, 0], ["Si", "4g", 0.2564, 0.6875, 0]], "relaxed_in": "r²SCAN", "starting_structure": "a calculated one from the Materials Project", "slab": {"atoms": 56, "thickness_A": 12.9, "surface_cell": {"a": 3.96, "b": 14.77, "gamma": 90.0}}}, "values": {"surface_energy_J_per_m2": 2.3, "work_function_eV": 3.6, "tensile_surface_stress_averaged_over_directions_N_per_m": 1.4, "outer_atoms_move_out_from_slab_middle_A": {"Zr": -0.43}, "moment_within_spheres_of_topmost_atoms_μB": {"Fe": 2.73}, "their_moment_within_spheres_in_the_crystal_μB": {"Fe": 2.32}}, "ground_state": {"method": "r²SCAN", "program": "dft", "energy_above_hull_meV_per_atom": 19, "magnetic_order": "ferromagnetic"}, "notes_on_the_results": {"notes": ["Another cut of this face gives 2.31 J/m², as the mean of its two sides.", "The remaining notes are on the crystal's structure and ground state.", "The crystal's relaxation began in space group P4_2/mnm with 14 atoms in the primitive cell, and didn't keep that symmetry."]}, "run_times": {"this_property": ["The learned potential PET-OMat, first guess at the structure, which DFT may not use (14 atoms): 8 s on 4 vCPUs (Intel Xeon).", "The learned potential PET-OMat, screening and relaxations of candidate slabs, 3 runs (at most 96 atoms): from 55 s (1 face) to 3.1 min (14 faces) on 16 vCPUs (AMD EPYC), summing to 5.0 min.", "r²SCAN relaxation in a fixed cell, 2 runs (spin-polarised, cell with vacuum): 3.3 min (56 atoms, 30 k-points, 6 steps) and 6.1 min (42 atoms, 40 k-points, 11 steps) on 16 vCPUs.", "r²SCAN single point, 4 runs (spin-polarised): from 69 s (14 atoms, 1,176 k-points) to 4.4 min (42 atoms, 84 k-points, cell with vacuum) on 16 vCPUs (Intel Xeon), summing to 11 min.", "r²SCAN relaxation in a fixed cell, 3 runs (spin-polarised, cell with vacuum, 6 steps): from 2.3 min (28 atoms, 60 k-points) to 7.2 min (56 atoms, 30 k-points) on 16 vCPUs (Intel Xeon), summing to 13 min.", "r²SCAN single point, 6 runs (spin-polarised): from 52 s (14 atoms, 1,134 k-points) to 5.0 min (56 atoms, 56 k-points, cell with vacuum) on 16 vCPUs (Intel Xeon), summing to 18 min.", "Together these used 15 vCPU-hours.", "These runs were for 5 cuts of its faces together."]}}